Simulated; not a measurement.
{"formula": "ErMoB4", "space_group": "Pbam", "property": "elastic stiffness", "method": {"name": "r²SCAN, from the stresses under strains of about 1% with the atoms relaxed, at 0 K", "program": "our DFT code", "known_error": "In our tests of r²SCAN on semiconductors and insulators without moments, the bulk modulus was typically 6% from the measured one (167 crystals), and the shear modulus 4%, mostly too high (57)."}, "notes": ["The constants are the independent ones, in Voigt's notation, with x along a and y in the plane of a and b.", "The first three moduli are a polycrystal's, as Hill's means of Reuss's and Voigt's bounds, and they give the sound speeds and the Debye temperature. The hydrostatic bulk modulus is a single crystal's, in the limit of zero pressure. The minimum conductivity is Cahill's estimate of what vibrations alone would carry in the same solid fully disordered, at high temperature, and isn't the crystal's.", "An elastically stable crystal can still have unstable vibrations.", "With 4f held in the core, any softening from those electrons' order or their response to a strain is left out. In our tests on 19 such crystals of trivalent lanthanides, eight of them elements, the bulk modulus was typically 4% from the measured one.", "The remaining notes are on the crystal's structure and ground state.", "Er is calculated as trivalent, with its 4f electrons held in the core, so their moment and levels are left out. Its PAW file is pslibrary's, regenerated with an added f projector that was set by agreement with VASP.", "In an intermetallic compound, boride, carbide or silicide of a transition metal, the gap in r²SCAN can be too wide as well as too narrow."], "values": {"bulk_modulus_GPa": 227, "shear_modulus_GPa": 202, "young_modulus_GPa": 467, "poisson_ratio": 0.16, "elastically_stable": true, "elastic_constants_GPa": {"C11": 500, "C12": 93.0, "C13": 102, "C22": 495, "C23": 112, "C33": 432, "C44": 212, "C55": 209, "C66": 220}, "density_g_per_cm3": 8.15, "hydrostatic_bulk_modulus_GPa": 226, "bulk_modulus_bounds_GPa": [226, 227], "shear_modulus_bounds_GPa": [201, 203], "universal_anisotropy_index": 0.05, "bulk_over_shear_modulus": 1.12, "young_moduli_along_x_y_z_GPa": [466, 457, 393], "linear_compressibilities_along_x_y_z_per_TPa": [1.41, 1.39, 1.62], "longitudinal_sound_speed_km_per_s": 7.8, "transverse_sound_speed_km_per_s": 4.98, "mean_sound_speed_km_per_s": 5.47, "debye_temperature_K": 746, "minimum_lattice_thermal_conductivity_W_per_m_K": 2.1}, "structure": {"cell": {"a": 5.993, "b": 11.574, "c": 3.6}, "sites": [["Er", "4g", 0.1277, 0.1494, 0], ["Mo", "4g", 0.1293, 0.4167, 0], ["B", "4h", 0.0235, 0.694, 0.5], ["B", "4h", 0.1144, 0.5478, 0.5], ["B", "4h", 0.1329, 0.9682, 0.5], ["B", "4h", 0.2127, 0.8137, 0.5]], "relaxed_in": "r²SCAN", "starting_structure": "a calculated one from the Materials Project"}, "ground_state": {"method": "r²SCAN", "program": "our DFT code", "energy_above_hull_meV_per_atom": 0, "magnetic_order_without_4f_moments": "none"}, "run_times": {"this_property": ["Our DFT code, r²SCAN relaxation in a fixed cell for the elastic constants, 6 runs (24 atoms, 1,368 k-points): from 4.7 min (5 steps) to 5.9 min (6 steps) on 16 vCPUs (AMD EPYC), summing to 33 min."]}}